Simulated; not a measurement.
{"formula": "Sc6Au2CO", "space_group": "Fm-3m", "property": "optical response and colour of a metal", "method": {"name": "r²SCAN", "program": "dft", "known_error": "In our tests on 21 metals, its reflectance near 633 nm missed the measured one by 4 percentage points in the median, but by 19 to 28 in copper, TiN and AuAl₂, and in an earlier test by 38 in VN."}, "notes": ["The spectrum is that of independent particles, without local fields or spin–orbit coupling. The free electrons' damping isn't calculated, but taken as 0.1 eV. The transitions between bands are smeared by 0.1 eV, and their lifetimes, which would smooth peaks and dips, are left out.", "A reflectance is a flat surface's at normal incidence, and the colour is that of its mirror reflection in daylight. They and ε are means over polarisations. The film is free-standing and has that mean ε, and the sunlight is AM1.5G. The sphere is far smaller than the wavelength, and a value for a range is a mean over photon energy.", "r²SCAN puts the filled d bands of Au too high, so any transitions from them begin too low, in a true metal by some tenths of an eV. These are the figures of the magnetic order that is given, and can change much with that order. The plasma energy and colour can be far off if the moments are false.", "The lowest plasmon is taken as the first energy at which ε₁ rises through zero with an ε₂ under 2, or under 5 if that zero is sharp. The strongest peak of energy loss can lie far higher. Over 8 eV ε₁ often grazes zero, so the plasmon can be many eV wide, and another zero could have counted. Its energy hasn't been tested against measurement."], "caution": "The crystal's structure or ground state is in some doubt; see the notes after the results.", "structure": {"cell": {"a": 8.828}, "sites": [["Sc", "24e", 0.2481, 0, 0], ["Au", "8c", 0.25, 0.25, 0.25], ["C", "4a", 0, 0, 0], ["O", "4b", 0.5, 0.5, 0.5]], "relaxed_in": "r²SCAN", "starting_structure": "a calculated one from the Alexandria database"}, "values": {"unscreened_plasma_energy_of_free_electrons_eV": 2.2, "lowest_plasmon_eV": 12.75, "interband_onset_eV": null, "reflectance_percent": {"450 nm": 43, "550 nm": 43, "633 nm": 45, "650 nm": 44}, "permittivity_at_633_nm": {"ε1": 8.4, "ε2": 17}, "interband_ε2": {"0.5 eV": 42, "0.75 eV": 16, "1 eV": 15, "1.25 eV": 13, "1.5 eV": 11, "2 eV": 17, "3 eV": 9.9, "5 eV": 6.5}, "colour_CIELAB": {"L*": 72, "a*": 1, "b*": 2, "C*": 2}, "sunlight_absorbed_by_an_opaque_piece_percent": 56, "daylight_through_a_10_nm_film_percent": 30, "absorption_of_a_small_sphere_in_water_um2_per_um3": {"400 to 700 nm": 16, "700 to 1350 nm": 7.0}, "mean_interband_ε2_from_800_to_2500_nm": 17}, "ground_state": {"method": "r²SCAN", "program": "dft", "energy_above_hull_meV_per_atom": 40, "magnetic_order": "ferromagnetic", "kind_of_order_is_decided_in_this_method": false}, "notes_on_the_results": {"notes": ["The mean ε₁ first rises through zero at 0.84 eV, but with an ε₂ of 16 that is too damped to count as a plasmon. The lowest zero that is sharp, or has little loss, is the plasmon at 12.75 eV.", "Up to 8 eV, the mean ε₂ of the transitions between bands has local peaks of 17 at 2.0 eV, 11 at 4.6 eV and 9.8 at 5.5 eV. It is already over 1 at 0.3 eV, the lowest energy that is looked at, so no onset is given. A clear window, in which it stays under 1 just above the plasmon, is looked for only where the plasmon lies under 5 eV.", "Between 0.5 and 5 eV, a small sphere of it in water absorbs with its most prominent peak at 3.72 eV, where its cross-section for each volume is 39 μm² per μm³ and ε is 1.2 + 6.8i. By 5 eV that cross-section has risen further, to 64. The sphere's plasmon needs ε₁ near −3.5 and a small ε₂.", "The remaining notes are on the crystal's structure and ground state.", "The magnetic order is undecided, since a rougher run with opposed spins, which are slight within the atomic spheres, ended near or below parallel spins and wasn't followed up. DFT often gives a metal weak moments that the real one lacks, so this one's may not be real."]}, "run_times": {"this_property": ["r²SCAN single point with independent-particle optics (10 atoms, 8×8×8 k-mesh, 141 bands, k·p interpolation between the k-points, spin-polarised): 87 s on 4 vCPUs (AMD EPYC)."]}}